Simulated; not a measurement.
{"fragment": "CHC", "formula": "C2H", "covered_by": "O*, 12 in the cell, or 8.9 a nm²", "face": "Ru(10-15)", "about": "Part of a network of reactions for the thermal atomic layer deposition of Ru on itself. The slab was cut from the crystal at rev-vdW-DF2's lattice (a = 2.711, c = 4.276 Å), and is 7.2 Å thick, with its lowest 50% of atoms held. It has narrow (0001) terraces, between steps of both close-packed sorts. In rev-vdW-DF2's tests of this slab with Cl, CO and an adatom, a finer k-mesh than the energies' moved an energy of adsorption by up to 0.01 eV (0.6%), a wider cell (where the site was the same) by 0.01 eV (0.6%), and more held layers by 0.13 eV (7.0%), where the percentages are of those energies' mean size.", "method": "Plane-wave PAW DFT in our DFT code. rev-vdW-DF2 made the structures and vibrations, from starts that learned potentials proposed, and r²SCAN+rVV10, optB88-vdW and RPBE are single points on those structures. optB88-vdW is close kin to rev-vdW-DF2, so their agreement shows little. RPBE has no dispersion, so it binds large fragments too weakly, to the slab and to each other. A star marks what is adsorbed. Energies are electronic, with no zero-point energy unless they say so. PET-MAD ran with D3 dispersion. The slab is Ru80, with its lowest 40 atoms held, in a cell of 1.35 nm² by 22.5 Å, with a dipole correction. Its k-mesh is 2×2 shifted for structures and 3×3 for energies, which are extrapolated from a Gaussian smearing of 0.2 eV. Each energy had a search for lower electronic states. rev-vdW-DF2's also tested for a magnet, and the other methods have spin only where it found one. In a bond or a structure the slab's atoms are marked (s) and the layer's (l), and z is from the slab's highest atom under the layer alone. Atoms count as bonded within 1.22 times the sum of their covalent radii plus 0.1 Å, and hollows of different stacking aren't told apart. Wavenumbers are with the slab held still, so by the reduced mass the stretch of a bond to one of its atoms is too low, by up to about half where that atom is much the lighter. The layer is held still too, so the stretch of a heavy atom's bond to one of its light atoms can be several times too low. The layer's copies are spectators, and whatever the equation names is added to them. Every structure has that same count, which stay whole on the slab but are arranged anew, and its energy is taken against the layer alone, as its own search arranged it, which needn't be the lowest way. What is added can squeeze the spectators into the rest of a small cell, which can cost more than on a wide face at this coverage. Only a metal atom that is added, bare or in a complex, may bond to spectators, and not if one of its ligands is their like. Any other bond to one counts as another species, and so as another step. Whether such a layer would form, or last at a process's temperature, isn't tested here.", "the_layer_alone_in_rev-vdW-DF2": {"copies_by_their_bonds": {"O to 3 Ru": 8, "O to 2 Ru": 4}}, "known_errors": ["Against 9 binding energies of H, O and small molecules on Ru, Rh and Ir, derived from measurements, the mean absolute error was 0.33 eV (29% of the mean size) in rev-vdW-DF2, 0.49 (43%) in r²SCAN+rVV10, 0.33 (29%) in optB88-vdW and 0.29 (25%) in RPBE. In rev-vdW-DF2, all of them were too strong. RPBE's error is mostly that of NH₃ and two alkanes, which it binds too weakly or not at all. In rev-vdW-DF2, 7 differences between them of over 0.2 eV (0.61 on average) were 25% off, and 100% had the right sign. So rev-vdW-DF2 missed our pass mark (0.2 eV and 25%, with differences under 50% off and 85% right in sign). Trends between faces are barely tested. No measured case had a halogen, a precursor or a large ligand, or was on Mo or a compound.", "That check is of clean faces. Among spectators only two values were checked, water's binding among O on Ru and CO's barrier to burning among O on Rh (with 0.44 of a layer, against the measured 0.5), and the mean absolute error was 0.18 eV (20% of the mean size) in rev-vdW-DF2, 0.33 (37%) in r²SCAN+rVV10, 0.18 (21%) in optB88-vdW and 0.27 (30%) in RPBE. These are too few for a pass.", "A lower arrangement may exist. A fragment that is no step's reactant has seldom had such a start.", "Of 161 random states and tops on covered faces, a search twice as long from another seed found one lower by over 0.1 eV for 29 (18%), by 1.12 eV at most, and only a higher one for 25. It found one for 1 of the 2 that had none.", "In 14 random cases with no spin in the narrower cells, VASP's r²SCAN+rVV10 gave the saddles' heights over their two ends within 0.008 eV of this program's on average (1.0% of their mean size), and 0.04 eV at worst."], "search": "The learned potential PET-MAD relaxed 64 starts, and then 32 changes to the lowest. Some were set aside, as it bonded to a spectator (7 starts). Another learned potential relaxed the lowest again. DFT relaxed 4 of the proposed structures. The given state is from one that was taken from the path of a step.", "reaction": "2 CH4(g) → CHC* + 3.5 H2(g)", "its_energy_eV": {"covered": {"rev-vdW-DF2": 2.36, "r²SCAN+rVV10": 2.82, "optB88-vdW": 2.39, "RPBE": 3.06, "range": "0.70 eV, 26% of their mean size (0.46 eV without RPBE)", "signs": "agree"}, "clean": {"rev-vdW-DF2": 1.29, "r²SCAN+rVV10": 1.45, "optB88-vdW": 1.4, "RPBE": 2.06}}, "rise_from_the_clean_face_eV": {"rev-vdW-DF2": 1.08, "r²SCAN+rVV10": 1.37, "optB88-vdW": 0.99, "RPBE": 1.0, "range": "0.38 eV, 34% of their mean size (0.38 eV without RPBE)", "signs": "agree"}, "in_rev-vdW-DF2": {"bonded": "C to 4 Ru; C to 2 Ru", "bonded_on_the_clean_face": "C to 3 Ru; C to 2 Ru", "bonds_to_the_slab_Å": {"C1–Ru(s)": [2.03, 2.13, 2.18, 2.28], "C2–Ru(s)": [2.05, 2.27]}, "own_bonds_Å": {"C1–C2": 1.39, "C2–H3": 1.1}, "bader_charge_e": -0.67, "bader_charges_e": {"C1": -0.55, "C2": -0.26, "H3": 0.13}, "work_function_eV": {"the_layer_alone": 6.38, "with_it": 6.26}, "wavenumbers_cm-1": "264 289 379 428 527 742 998 1256 3022", "to_the_nearest_spectators_Å": ["C2–O(l) 3.14", "C2–O(l) 3.45", "C2–O(l) 3.60"], "structure_Å": "C1 0.00 0.00 -0.03; C2 -1.10 -0.72 0.43; H3 -1.15 -1.29 1.36; Ru(s) -0.38 -1.48 -1.59; Ru(s) -0.64 1.20 -1.67; Ru(s) 1.92 -1.21 -0.18; Ru(s) 1.45 1.42 -0.14; Ru(s) -2.66 -0.36 -0.86; O(l) 1.29 -2.66 1.06; O(l) -3.40 -3.19 1.07; O(l) -1.02 -4.31 0.20"}, "run_times": ["a search for a fragment's layers with the learned potential PET-MAD (112 atoms): 3,385 s on 16 vCPUs (AMD EPYC).", "anneals by molecular dynamics, and relaxations with a learned potential, and not DFT (92 atoms): 122 s on one shared H100.", "relaxations with a learned potential, and not DFT, 2 runs (92 to 95 atoms): 2 s each on one shared H100.", "rev-vdW-DF2 relaxation of a slab in our DFT code, 9 runs (92 to 95 atoms): 61 to 209 s each on 16 vCPUs (AMD EPYC, Intel Xeon).", "rev-vdW-DF2 single point on a slab in our DFT code, with a search for lower electronic states, 3 runs (92 to 95 atoms): 49 to 739 s each on 16 vCPUs (AMD EPYC, Intel Xeon).", "a search for a fragment's poses with the learned potential PET-MAD (83 atoms): 253 s on 16 vCPUs (Intel Xeon).", "a search for a fragment's poses among spectators with the learned potential PET-MAD (95 atoms): 305 s on 16 vCPUs (AMD EPYC).", "r²SCAN+rVV10 single point on a slab in our DFT code, with a search for lower electronic states, 2 runs (92 to 95 atoms): 301 to 429 s each on 16 vCPUs (AMD EPYC, Intel Xeon).", "optB88-vdW single point on a slab in our DFT code, with a search for lower electronic states, 2 runs (92 to 95 atoms): 72 to 114 s each on 16 vCPUs (AMD EPYC).", "RPBE single point on a slab in our DFT code, with a search for lower electronic states, 2 runs (92 to 95 atoms): 44 to 83 s each on 16 vCPUs (AMD EPYC).", "rev-vdW-DF2 force constants of an adsorbate by finite differences in our DFT code (95 atoms): 381 s on 16 vCPUs (AMD EPYC)."]}